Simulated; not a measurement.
{"material": "amorphous Y₀.₈Si₀.₂O₁.₆ on monolayer WSe₂", "family": "amorphous insulators on monolayer channels", "design": {"channel": "WSe2", "host": "Y", "guest": "Si", "share": 0.2, "nitrogen": 0}, "what": "one periodic stack of amorphous Y₀.₈Si₀.₂O₁.₆ and monolayer WSe₂, with two interfaces", "formula": "W12Y36H8O76Se24Si9", "method": "A stack is periodic, with one perfect trigonal prismatic sheet of 12 formula units between the two faces of a film of the insulator. The film was melted and quenched alone by the learned potential PET-MAD, with every mass set to 25 u, and four hydrogens on each face, which extra anions balance (two H₂O in an oxide). Restraints kept it within 21 Å, the anions apart, and each hydrogen on an anion near its face. That potential, with D3's dispersion, laid the sheet on the film and set the stack's height. Then r²SCAN+rVV10 relaxed its atoms for up to about eight steps at Γ, and r²SCAN at one other k-point lined up the sheet and the film's middle by the potentials at their atoms. The insulator's edges are medians over 6 cells of the glass alone, which PET-MAD quenched and r²SCAN relaxed. They are from PBE0 with 1/ε∞ of exact exchange, in one snapshot of PET-MAD's zero-point and 300 K vibrations. The sheet is cut from the 2H crystal, as r²SCAN+rVV10 relaxes that. Its edges are the free sheet's in HSE06, each moved as spin–orbit coupling moves r²SCAN's. The code is our DFT code, but for the crystal, the spin–orbit shifts and the glass's ε∞, which are VASP's.", "check_against_measurements": {"summary": "This method failed its check, against 20 barriers for holes by photoemission on MoS₂ and WS₂ of one or more layers. A change of insulator was 1.31 eV off (root mean square), where 0.5 was allowed and predicting no change gives 1.28. The values were 1.0 eV off, and the worst, one each of TiO₂ and ZnO, 2.5 eV. Three changes of channel on silica were 0.95 eV off, against 0.57. Six conduction edges by internal photoemission were from 0.4 eV too low to 1.4 eV too high. These figures are from before hydrogen was tethered to the anions in the melt. The channel's gap, which the barrier for electrons subtracts, is unchecked, as are the density, the permittivity and the bonds.", "properties": {}}, "caveats": ["The barriers rest on the dipoles of the film's faces, which the potential and the assumed amount of hydrogen set, and the standard errors leave that out. The potential feels no long-range field, and nothing keeps a film unpolarised. So a stack's barriers are for the film's middle, between faces whose own can differ by 2 eV. An insulator that is grown on a sheet may meet it quite differently, and its screening of the sheet's gap isn't included.", "A stack has a gap if r²SCAN gives it over 0.3 eV at its one k-point. The others are averaged in, and the mean is unsound if they are the majority.", "By our own rule, a cell is partly crystallised if its cations' strongest Bragg peak is over half a perfect crystal's. Glassy ones have 0.15 to 0.4 of it, and some lie between.", "The hybrid's gaps of these glasses can miss those of real films by about 2 eV either way. Silica's is 9.9 eV against a measured 8.9 (Afanas'ev and Stesmans, 2000).", "The quick quench leaves defects in some films, such as molecules of water, or silicon with under four anions."], "this_stack": {"electron_barrier_ev": 2.713, "hole_barrier_ev": 1.795, "r2scan_gap_at_one_k_point_ev": 2.137}, "mean_of_all_stacks": {"electron_barrier_ev": 2.664, "hole_barrier_ev": 1.844, "percent_with_a_gap": 100.0}, "partly_crystallised": false, "strongest_bragg_peak_of_the_cations": 0.275, "closest_pair_across_without_hydrogen": {"atoms": "Se–O", "angstrom": 2.92}, "hydrogens_on_no_anion": 0, "oxygens_with_two_or_more_hydrogens": 0, "silicons_with_under_four_anions": 0, "quench_ps": 15.0, "structure_from_learned_potential": {"lattice_angstrom": [[11.424, 0.0, 0.0], [-5.712, 9.894, 0.0], [0.0, 0.0, 23.718]], "sites_fractional": [["W", 0.1635, 0.6454, 0.0768], ["Se", 0.8261, 0.3105, 0.0061], ["Se", 0.8258, 0.3103, 0.1473], ["W", 0.3263, 0.9773, 0.0765], ["Se", 0.9937, 0.6421, 0.0076], ["Se", 0.9946, 0.6452, 0.1444], ["W", 0.159, 0.1437, 0.0768], ["Se", 0.8244, 0.8102, 0.007], ["Se", 0.8269, 0.8116, 0.1453], ["W", 0.3256, 0.477, 0.0767], ["Se", 0.9934, 0.1442, 0.0064], ["Se", 0.9935, 0.1445, 0.1472], ["W", 0.4932, 0.8118, 0.077], ["Se", 0.1581, 0.4759, 0.0069], ["Se", 0.1595, 0.4771, 0.147], ["W", 0.492, 0.3099, 0.0773], ["Se", 0.1607, 0.9787, 0.0057], ["Se", 0.1595, 0.9767, 0.1465], ["W", 0.6591, 0.6427, 0.0767], ["Se", 0.3264, 0.3107, 0.0067], ["Se", 0.3253, 0.3107, 0.1471], ["W", 0.827, 0.9798, 0.0767], ["Se", 0.4934, 0.6438, 0.0069], ["Se", 0.493, 0.6436, 0.1466], ["W", 0.6601, 0.1448, 0.0767], ["Se", 0.3272, 0.8114, 0.0063], ["Se", 0.3275, 0.8123, 0.1473], ["W", 0.8247, 0.4749, 0.0768], ["Se", 0.4933, 0.1449, 0.0066], ["Se", 0.4926, 0.1432, 0.1468], ["W", 0.9946, 0.8127, 0.0752], ["Se", 0.6584, 0.4758, 0.0073], ["Se", 0.659, 0.4769, 0.1471], ["W", 0.9915, 0.3096, 0.077], ["Se", 0.6596, 0.9777, 0.0065], ["Se", 0.66, 0.9786, 0.147], ["O", 0.893, 0.1095, 0.8186], ["Y", 0.3297, 0.4253, 0.5233], ["Y", 0.3978, 0.5097, 0.8351], ["Y", 0.2488, 0.857, 0.3642], ["Si", 0.0387, 0.2495, 0.4613], ["O", 0.4007, 0.6434, 0.7641], ["Y", 0.3254, 0.5311, 0.3727], ["Y", 0.9245, 0.7281, 0.254], ["O", 0.0087, 0.2746, 0.6111], ["O", 0.1662, 0.8688, 0.6932], ["Y", 0.7493, 0.7976, 0.3565], ["Y", 0.8346, 0.8912, 0.8151], ["O", 0.508, 0.4502, 0.4732], ["O", 0.0968, 0.0595, 0.3653], ["Y", 0.8614, 0.0805, 0.5614], ["O", 0.0406, 0.6489, 0.5406], ["O", 0.9443, 0.8823, 0.89], ["Y", 0.1916, 0.5047, 0.7264], ["O", 0.8908, 0.4102, 0.849], ["O", 0.319, 0.4877, 0.6619], ["O", 0.7667, 0.4265, 0.7474], ["O", 0.6534, 0.8806, 0.7687], ["O", 0.8964, 0.7322, 0.6639], ["O", 0.7638, 0.8618, 0.5805], ["O", 0.3373, 0.9872, 0.7924], ["Y", 0.3988, 0.9987, 0.7044], ["O", 0.1922, 0.3708, 0.4484], ["O", 0.3129, 0.0718, 0.4155], ["Y", 0.7432, 0.4837, 0.8342], ["O", 0.2008, 0.1227, 0.6409], ["Y", 0.696, 0.6508, 0.6249], ["O", 0.8953, 0.522, 0.2631], ["Y", 0.1102, 0.2042, 0.8016], ["Y", 0.9519, 0.5851, 0.699], ["O", 0.0899, 0.7506, 0.879], ["O", 0.2092, 0.5223, 0.5427], ["O", 0.4548, 0.9555, 0.427], ["Y", 0.6657, 0.3004, 0.6768], ["O", 0.8477, 0.8026, 0.4412], ["O", 0.7026, 0.1015, 0.6025], ["Y", 0.8015, 0.2318, 0.7919], ["O", 0.6436, 0.9018, 0.3836], ["O", 0.6155, 0.6476, 0.7993], ["O", 0.1108, 0.7966, 0.4401], ["O", 0.8968, 0.0626, 0.6709], ["O", 0.6196, 0.2328, 0.8416], ["O", 0.5598, 0.6107, 0.3642], ["O", 0.9516, 0.2058, 0.403], ["Si", 0.4616, 0.106, 0.438], ["Si", 0.9412, 0.7408, 0.8802], ["Y", 0.3558, 0.3235, 0.6819], ["O", 0.3803, 0.3699, 0.3444], ["O", 0.5182, 0.3201, 0.2745], ["Y", 0.1678, 0.7997, 0.5989], ["Y", 0.8946, 0.6262, 0.4733], ["Si", 0.0324, 0.0571, 0.3026], ["Y", 0.1311, 0.8411, 0.7886], ["O", 0.8581, 0.3114, 0.338], ["O", 0.3857, 0.0157, 0.3026], ["O", 0.7229, 0.6544, 0.2798], ["Y", 0.1, 0.5554, 0.8577], ["Y", 0.5158, 0.5166, 0.2723], ["O", 0.9128, 0.9044, 0.2911], ["O", 0.1598, 0.1101, 0.2609], ["O", 0.6383, 0.1125, 0.7222], ["Si", 0.2736, 0.1049, 0.5849], ["Y", 0.2039, 0.6613, 0.4761], ["O", 0.78, 0.3993, 0.5104], ["O", 0.4582, 0.8737, 0.6482], ["O", 0.3438, 0.3359, 0.7775], ["O", 0.3187, 0.6186, 0.89], ["O", 0.8457, 0.4436, 0.6328], ["O", 0.4963, 0.6119, 0.5639], ["O", 0.378, 0.0558, 0.6097], ["O", 0.1091, 0.6316, 0.7719], ["O", 0.2366, 0.6684, 0.379], ["O", 0.7952, 0.5083, 0.3948], ["O", 0.0031, 0.5027, 0.4399], ["Y", 0.6567, 0.7358, 0.5033], ["Y", 0.5104, 0.9944, 0.5591], ["Y", 0.0201, 0.9503, 0.6781], ["O", 0.2227, 0.1421, 0.8616], ["O", 0.0361, 0.1218, 0.4931], ["O", 0.1275, 0.2587, 0.7104], ["O", 0.1604, 0.9768, 0.5484], ["Si", 0.9915, 0.2294, 0.6762], ["Y", 0.5789, 0.4333, 0.3919], ["O", 0.0744, 0.7529, 0.3127], ["Y", 0.0082, 0.5443, 0.3463], ["Y", 0.6674, 0.9591, 0.6772], ["O", 0.4559, 0.2107, 0.7188], ["O", 0.501, 0.1461, 0.5032], ["Y", 0.0846, 0.9728, 0.4521], ["Si", 0.5458, 0.8773, 0.4357], ["O", 0.5188, 0.4062, 0.8694], ["Y", 0.4142, 0.199, 0.8119], ["O", 0.599, 0.7226, 0.6867], ["O", 0.3715, 0.5902, 0.2801], ["O", 0.1414, 0.6104, 0.6505], ["O", 0.9431, 0.3146, 0.7163], ["Si", 0.9745, 0.2708, 0.3388], ["Y", 0.5942, 0.3807, 0.5408], ["Si", 0.5634, 0.7195, 0.7536], ["O", 0.0275, 0.9753, 0.7673], ["O", 0.5732, 0.4188, 0.6338], ["O", 0.8959, 0.7085, 0.811], ["Y", 0.3183, 0.1672, 0.3215], ["O", 0.3246, 0.8025, 0.5475], ["O", 0.9615, 0.1515, 0.2982], ["O", 0.114, 0.4121, 0.332], ["O", 0.6345, 0.9408, 0.4945], ["O", 0.8238, 0.609, 0.9104], ["O", 0.5764, 0.2296, 0.4015], ["O", 0.3502, 0.2558, 0.5581], ["O", 0.4456, 0.7157, 0.4497], ["Y", 0.8048, 0.3137, 0.4325], ["Y", 0.9764, 0.4384, 0.5675], ["Y", 0.357, 0.658, 0.6106], ["O", 0.7381, 0.6113, 0.5377], ["O", 0.9305, 0.2677, 0.5016], ["O", 0.1679, 0.4198, 0.817], ["H", 0.8157, 0.4342, 0.2634], ["H", 0.2873, 0.5581, 0.2603], ["H", 0.4808, 0.0464, 0.2996], ["H", 0.5605, 0.287, 0.2489], ["H", 0.1663, 0.0669, 0.8861], ["H", 0.5254, 0.3961, 0.9096], ["H", 0.3716, 0.6996, 0.9115], ["H", 0.6241, 0.2136, 0.8809]]}, "structure_after_r2scan": {"lattice_angstrom": [[11.424, 0.0, 0.0], [-5.712, 9.894, 0.0], [0.0, 0.0, 23.718]], "sites_fractional": [["W", 0.1623, 0.6217, 0.0767], ["Se", 0.8261, 0.2871, 0.0065], ["Se", 0.8263, 0.2881, 0.1479], ["W", 0.3256, 0.9544, 0.0771], ["Se", 0.9942, 0.6188, 0.006], ["Se", 0.9951, 0.6233, 0.1449], ["W", 0.1589, 0.1208, 0.0771], ["Se", 0.8238, 0.7879, 0.0062], ["Se", 0.8269, 0.789, 0.1449], ["W", 0.3256, 0.4536, 0.077], ["Se", 0.9935, 0.122, 0.006], ["Se", 0.9931, 0.1211, 0.1479], ["W", 0.4941, 0.789, 0.0772], ["Se", 0.1585, 0.4527, 0.0066], ["Se", 0.1597, 0.4544, 0.1478], ["W", 0.4925, 0.2878, 0.0777], ["Se", 0.1613, 0.9566, 0.0053], ["Se", 0.158, 0.9534, 0.1472], ["W", 0.6598, 0.6193, 0.0763], ["Se", 0.3263, 0.2876, 0.0067], ["Se", 0.3254, 0.2875, 0.1481], ["W", 0.8269, 0.9568, 0.0765], ["Se", 0.4931, 0.6207, 0.0067], ["Se", 0.4941, 0.6204, 0.1467], ["W", 0.6596, 0.1213, 0.0773], ["Se", 0.3277, 0.7895, 0.0068], ["Se", 0.3273, 0.7885, 0.1478], ["W", 0.8259, 0.4537, 0.0767], ["Se", 0.4929, 0.1218, 0.0069], ["Se", 0.4923, 0.1206, 0.148], ["W", 0.9941, 0.789, 0.0744], ["Se", 0.6586, 0.4522, 0.0066], ["Se", 0.6602, 0.4543, 0.1479], ["W", 0.9927, 0.2873, 0.0775], ["Se", 0.6596, 0.9554, 0.0063], ["Se", 0.6607, 0.9554, 0.1478], ["O", 0.8883, 0.1126, 0.8175], ["Y", 0.3309, 0.4308, 0.5225], ["Y", 0.3922, 0.5124, 0.8333], ["Y", 0.2509, 0.8662, 0.3649], ["Si", 0.0408, 0.2588, 0.4604], ["O", 0.3955, 0.6501, 0.7641], ["Y", 0.33, 0.5417, 0.3738], ["Y", 0.927, 0.7314, 0.2544], ["O", 0.0038, 0.2776, 0.6102], ["O", 0.1603, 0.8713, 0.6918], ["Y", 0.7562, 0.8083, 0.3557], ["Y", 0.8309, 0.8952, 0.8141], ["O", 0.508, 0.4545, 0.472], ["O", 0.0996, 0.066, 0.3645], ["Y", 0.8569, 0.0851, 0.5595], ["O", 0.0421, 0.6553, 0.5405], ["O", 0.941, 0.8869, 0.8903], ["Y", 0.187, 0.5085, 0.7247], ["O", 0.8866, 0.4151, 0.8484], ["O", 0.3195, 0.4941, 0.6623], ["O", 0.7651, 0.4316, 0.7471], ["O", 0.6496, 0.8841, 0.7683], ["O", 0.8866, 0.7345, 0.6669], ["O", 0.765, 0.8675, 0.5799], ["O", 0.3304, 0.9921, 0.7914], ["Y", 0.3951, 0.0051, 0.7042], ["O", 0.1937, 0.3826, 0.448], ["O", 0.3165, 0.0806, 0.4159], ["Y", 0.7394, 0.4881, 0.8336], ["O", 0.1977, 0.1259, 0.6412], ["Y", 0.6905, 0.6544, 0.6245], ["O", 0.8981, 0.5267, 0.263], ["Y", 0.1047, 0.2074, 0.7999], ["Y", 0.9476, 0.5895, 0.6978], ["O", 0.0864, 0.7551, 0.8782], ["O", 0.2108, 0.5281, 0.543], ["O", 0.4583, 0.9634, 0.4277], ["Y", 0.6627, 0.3054, 0.6766], ["O", 0.8501, 0.8108, 0.4409], ["O", 0.7006, 0.1072, 0.6028], ["Y", 0.797, 0.2362, 0.7915], ["O", 0.6493, 0.9099, 0.3845], ["O", 0.6092, 0.6487, 0.7969], ["O", 0.113, 0.8045, 0.4404], ["O", 0.8926, 0.0665, 0.6712], ["O", 0.6152, 0.2371, 0.8409], ["O", 0.5666, 0.6202, 0.3637], ["O", 0.956, 0.216, 0.4016], ["Si", 0.4648, 0.1135, 0.4388], ["Si", 0.9379, 0.7451, 0.8804], ["Y", 0.3534, 0.328, 0.681], ["O", 0.3772, 0.381, 0.344], ["O", 0.5444, 0.3447, 0.2915], ["Y", 0.1701, 0.8051, 0.5988], ["Y", 0.8968, 0.633, 0.4734], ["Si", 0.0387, 0.066, 0.3012], ["Y", 0.1247, 0.8451, 0.7869], ["O", 0.8621, 0.3204, 0.3358], ["O", 0.386, 0.0264, 0.3028], ["O", 0.7265, 0.6657, 0.2779], ["Y", 0.0959, 0.5596, 0.8556], ["Y", 0.5192, 0.5282, 0.2748], ["O", 0.9194, 0.9137, 0.2884], ["O", 0.1693, 0.1215, 0.2609], ["O", 0.6336, 0.1171, 0.7224], ["Si", 0.2709, 0.1099, 0.5849], ["Y", 0.2058, 0.6673, 0.4762], ["O", 0.7814, 0.407, 0.5089], ["O", 0.454, 0.8799, 0.648], ["O", 0.3381, 0.3387, 0.7768], ["O", 0.3093, 0.6121, 0.8922], ["O", 0.8413, 0.4485, 0.6314], ["O", 0.4976, 0.6177, 0.5632], ["O", 0.376, 0.0613, 0.6095], ["O", 0.103, 0.6356, 0.7705], ["O", 0.2393, 0.6783, 0.3796], ["O", 0.8004, 0.5175, 0.3942], ["O", 0.0059, 0.5099, 0.4399], ["Y", 0.6593, 0.7424, 0.5025], ["Y", 0.509, 0.0004, 0.5594], ["Y", 0.0131, 0.9525, 0.676], ["O", 0.2152, 0.1447, 0.8608], ["O", 0.0404, 0.1322, 0.4923], ["O", 0.1245, 0.2659, 0.7089], ["O", 0.158, 0.9813, 0.5485], ["Si", 0.9866, 0.2329, 0.6754], ["Y", 0.5849, 0.4404, 0.3903], ["O", 0.0745, 0.7614, 0.3146], ["Y", 0.0135, 0.5545, 0.3474], ["Y", 0.664, 0.9654, 0.6774], ["O", 0.4535, 0.2167, 0.7192], ["O", 0.5009, 0.1529, 0.5042], ["Y", 0.0846, 0.9792, 0.4521], ["Si", 0.5505, 0.8865, 0.4363], ["O", 0.5145, 0.4117, 0.8688], ["Y", 0.4087, 0.203, 0.8121], ["O", 0.5915, 0.7285, 0.6852], ["O", 0.3761, 0.6027, 0.2803], ["O", 0.1385, 0.6136, 0.6494], ["O", 0.9364, 0.317, 0.7152], ["Si", 0.98, 0.2809, 0.3372], ["Y", 0.5961, 0.3877, 0.5401], ["Si", 0.5578, 0.7234, 0.7524], ["O", 0.0227, 0.9789, 0.7657], ["O", 0.5696, 0.4228, 0.6333], ["O", 0.8909, 0.7138, 0.8114], ["Y", 0.3226, 0.1786, 0.3244], ["O", 0.3261, 0.8078, 0.5471], ["O", 0.9693, 0.1621, 0.2966], ["O", 0.119, 0.4234, 0.3314], ["O", 0.6387, 0.9511, 0.4951], ["O", 0.822, 0.6124, 0.911], ["O", 0.5814, 0.2368, 0.4031], ["O", 0.3483, 0.2608, 0.5583], ["O", 0.4509, 0.7245, 0.4498], ["Y", 0.808, 0.3212, 0.4316], ["Y", 0.9767, 0.4448, 0.5674], ["Y", 0.3587, 0.6634, 0.6103], ["O", 0.7381, 0.6168, 0.5375], ["O", 0.9305, 0.2747, 0.5002], ["O", 0.1622, 0.4234, 0.8148], ["H", 0.8378, 0.4306, 0.265], ["H", 0.2873, 0.5655, 0.264], ["H", 0.4767, 0.0475, 0.2943], ["H", 0.6135, 0.3271, 0.2778], ["H", 0.1545, 0.0667, 0.8832], ["H", 0.5221, 0.4034, 0.909], ["H", 0.3641, 0.6968, 0.9111], ["H", 0.6233, 0.2209, 0.8802]]}, "definitions": "The barrier for holes is the channel's valence edge less the insulator's, and that for electrons is the insulator's conduction edge less the channel's. By our own rule, the glass's valence edge passes over one filled level for every 20 anions, which in oxides usually puts it 0.2 to 0.7 eV under the highest, and with nitrogen can put it further. Its conduction edge passes over up to as many empty levels that are spread over fewer than ten atoms.", "run_times": ["r²SCAN and HSE06 on the channel in our DFT code, 2 runs (3 to 12 atoms): 24 to 45 s each on 16 vCPUs (AMD EPYC, Intel Xeon).", "melt, quench and vibrations of the glass with PET-MAD, 6 runs (104 atoms): 2,905 to 3,006 s each on 4 vCPUs (AMD EPYC).", "r²SCAN relaxation of the glass in our DFT code, 6 runs (104 atoms): 149 to 583 s each on 16 vCPUs (AMD EPYC, Intel Xeon).", "levels of the glass in our DFT code, once with HSE06 and twice with dielectric-dependent PBE0, 6 runs (104 atoms): 224 to 432 s each on 16 vCPUs (AMD EPYC, Intel Xeon).", "melt and quench of the film with PET-MAD, 16 runs (129 atoms): 1,687 to 2,812 s each on 4 vCPUs (AMD EPYC).", "relaxation of the sheet on the film with PET-MAD and D3, 16 runs (165 atoms): 199 to 352 s each on 4 vCPUs (Intel Xeon).", "r²SCAN+rVV10 relaxation of the stack in our DFT code, 16 runs (165 atoms): 76 to 188 s each on 16 vCPUs (AMD EPYC)."]}